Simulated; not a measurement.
{"formula": "Ag2BiSbSe4", "space_group": "Imma", "property": "point defect", "of": {"defect": "Ag vacancy", "site": ["Ag", "4a", 0, 0, 0]}, "method": {"name": "DD-RSH-CAM supercell at one k-point, with the atoms held where r²SCAN left them after a search in PBEsol, and corrected for its size", "program": "VASP 6.6.1, with our DFT code for the band gap and the permittivities, and pydefect 0.10.1 for the correction"}, "notes": ["A shallow level's depth isn't the hybrid's own, since the model takes its mass and permittivity from the study in r²SCAN.", "The remaining notes are on the crystal's structure and ground state.", "r²SCAN puts Cu's and Ag's filled d levels too high, so such a compound's gap is typically 0.6 to 1.1 eV too narrow, and can close."], "caution": "Some of these results are doubtful; see the notes after them.", "values": {"host_band_gap_eV": 0.62, "stable_charges": [0, -1], "transition_levels": [{"charges": "0/-1", "above_valence_band_eV": 0.0, "below_conduction_band_eV": 0.62, "kind": "shallow acceptor"}]}, "structure": {"cell": {"a": 8.181, "b": 8.224, "c": 11.604}, "sites": [["Ag", "4a", 0, 0, 0], ["Ag", "4c", 0.25, 0.25, 0.25], ["Bi", "4b", 0, 0, 0.5], ["Sb", "4d", 0.25, 0.25, 0.75], ["Se", "8h", 0, 0.0015, 0.246], ["Se", "8i", 0.2419, 0.25, 0.0007]], "relaxed_in": "r²SCAN", "starting_structure": "a calculated one from the Alexandria database"}, "ground_state": {"method": "r²SCAN", "program": "our DFT code", "energy_above_hull_meV_per_atom": 18, "magnetic_order": "none"}, "notes_on_the_results": {"notes": ["Charges from +1 to −1 were calculated, in a supercell of 64 atoms whose images lie 11.6 Å apart. There, at one mean-value k-point, away from Γ, VASP relaxed seven defect structures with PBEsol, and then, with r²SCAN, the best at each charge that the defect held. A relaxation stops, often at its first step in the second functional, once it is predicted to gain under 4 meV more in the first or 8 meV in the second, and that gain is counted. One that runs out of steps may have up to 50 meV left. The size correction (after Kumagai and Oba) uses a static permittivity of 80 to over 200 by axis. Of two sites it is on the one that is lowest at a charge of −1, by 0.07 eV in PBEsol. Its other charges were started only there, and on another site its levels may differ.", "VASP then ran DD-RSH-CAM on two of the defect's structures and on the perfect cell, with the atoms held. Those are the states that were stable in r²SCAN or might become so, and the hybrid hasn't tested any other charge. The valence-band top is the perfect cell's highest level, moved by r²SCAN's step from its k-point to the true top, and the gap of 0.6 eV is DD-RSH-CAM's by our DFT code. These values leave out spin–orbit coupling, which narrows the ground state's gap by 0.08 eV. DD-RSH-CAM's share of exact exchange falls from 100% at short range to 5% at long range, which is the inverse of the crystal's electronic permittivity, and is half way between at 0.4 Å.", "As the Fermi level rises through the gap, the defect's charge goes from 0 to −1. (0/−1) is shallow: no deeper state of its hole was found, and a hydrogen-like model with a calculated band mass of 0.31 free-electron masses binds it by under 0.01 eV. No positive state was found to be stable in the gap.", "Counting from the valence-band top, the study from r²SCAN's energies, in HSE06's gap of 0.7 eV, has (0/−1) shallow, under 0.01 eV from the valence-band top by a hydrogen-like model.", "At a charge of −1, its 6 nearest Se (at first 2.85 Å away) move by under 0.05 Å on average.", "In DD-RSH-CAM some of the charge is in a band at a charge of 0, so that state is left out.", "These further numbers aren't settled. A state at a charge of 0 isn't counted, since some of the charge is in a band. If it is counted, then by DD-RSH-CAM's own states, at 0 and −1, (0/−1) lies 0.24 eV inside the valence band. The energy of so spread a hole depends on the cell. At its one k-point, the perfect crystal's highest filled level lies 0.34 eV below the valence-band top, and the hole gains up to 0.08 eV by exchange with itself."], "on_the_method": {"known_error": "This sort of defect wasn't checked systematically, but donors' levels deeper than 0.1 eV were 0.4 eV from measured ones on average, and anion vacancies' 0.2 eV."}}, "run_times": {"this_property": ["Our DFT code, r²SCAN DFPT permittivity and Born charges with their ground state (16 atoms, 72 k-points, 7×7×7 k-mesh for the density and further k-points of its own for the field's response): 5.7 min on 16 vCPUs (Intel Xeon).", "Our DFT code, RPA@r²SCAN dielectric matrix at one q-point with its ground state (16 atoms, 1 k-point, 1,628 empty bands, 150 eV screening cutoff): 74 s on 16 vCPUs (Intel Xeon).", "Our DFT code, DD-RSH-CAM single point, 2 runs (16 atoms, 48 k-points): 4.3 to 5.7 min each on 16 vCPUs (Intel Xeon).", "Our DFT code, DD-RSH-CAM's screened stand-in single point with band energies (16 atoms, 48 k-points, bands at 9 k-points): 7.6 min on 16 vCPUs (Intel Xeon).", "Our DFT code, HSE06 single point with band energies (16 atoms, 48 k-points, bands at 9 k-points): 6.2 min on 16 vCPUs (Intel Xeon).", "Our DFT code, HSE06 single point (16 atoms, 48 k-points): 3.6 min on 16 vCPUs (Intel Xeon).", "Our DFT code, r²SCAN single point with band energies (16 atoms, 48 k-points, bands at 4 k-points): 32 s on 4 vCPUs (Intel Xeon).", "Our DFT code, r²SCAN DFPT Γ-point phonons, permittivity and Born charges with their ground state (16 atoms, 72 k-points, 7×7×7 k-mesh for the density and further k-points of its own for the field's response): 9.0 min on 16 vCPUs (Intel Xeon).", "Our DFT code, r²SCAN DFPT Γ-point phonons with their ground state (16 atoms, 6×6×6 k-mesh): 6.0 min on 16 vCPUs (Intel Xeon).", "pydefect, finite-size charge corrections, 7 runs: 2 to 4 s each on 4 vCPUs (AMD EPYC), summing to 21 s.", "Its runs, timed or not, include those on the perfect crystal, and the semilocal search for the defect's structures."]}}